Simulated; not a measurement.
{"formula": "TiPtGe", "space_group": "Pnma", "property": "electric field gradients and quadrupole couplings", "method": {"name": "r²SCAN", "program": "dft", "known_error": "These runs use's own PAW data, which differ from the ground state's."}, "notes": ["The gradients are for atoms at rest. Vzz is the tensor's principal value of largest size. A coupling is the size of eQVzz/h, for the isotope's tabulated quadrupole moment Q (Stone, IAEA, INDC(NDS)-0833, 2021).", "Spin–orbit coupling is left out, which can move the gradients at and beside Pt. In our tests it moved some heavy elements' by next to nothing, and Bi's in Bi₂Se₃ by over half.", "We haven't compared a gradient at Pt with measurement, so the known error doesn't cover it."], "caution": "Some of these results are doubtful; see the notes after them.", "structure": {"cell": {"a": 6.406, "b": 3.88, "c": 7.516}, "sites": [["Ti", "4c", 0.0314, 0.25, 0.1819], ["Pt", "4c", 0.1458, 0.25, 0.5648], ["Ge", "4c", 0.2451, 0.25, 0.8788]], "relaxed_in": "r²SCAN", "starting_structure": "a calculated one from the Materials Cloud three-dimensional crystals database, as copied in the data set Massive Atomic Diversity"}, "values": {"sites": {"Ti": {"Vzz_1e21_V_per_m2": -1.61, "asymmetry": 0.14, "isotope": "49Ti", "quadrupole_coupling_size_MHz": 9.64, "highest_NQR_line_MHz": 2.06}, "Pt": {"Vzz_1e21_V_per_m2": -3.38, "asymmetry": 0.28, "Vzz_axis": "at 31° to its shortest bond (to Ge)"}, "Ge": {"Vzz_1e21_V_per_m2": 2.88, "asymmetry": 0.46, "isotope": "73Ge", "quadrupole_coupling_size_MHz": 13.6, "highest_NQR_line_MHz": 2.24}}}, "ground_state": {"method": "r²SCAN", "program": "dft", "energy_above_hull_meV_per_atom": 131, "magnetic_order": "none"}, "notes_on_the_results": {"notes": ["By Löwdin's projections in the DFT code, Pt's d orbitals hold 8.97 electrons, and dxy + dx²−y² − (dxz + dyz)/2 − dz² is +0.06, with z along the axis of Vzz. These counts move charge from anions to cations, so they compare only between sites with like neighbours, and to about 0.03 electron. A positive imbalance makes Vzz more positive, but uneven p orbitals, which aren't counted, often outweigh it.", "The gradient at Pt is what is left of large parts that cancel.", "At Ti and Ge, a coarser mesh of k-points may change the gradient by up to a quarter, or by 0.04 × 10²¹ V/m² where it is small.", "The remaining notes are on the crystal's structure and ground state.", "The crystal lies 131 meV per atom above another structure of this formula, one from the Materials Project in space group F-43m.", "The ground state's bands, in r²SCAN, touch or overlap only slightly, and that functional can close a real gap."]}, "run_times": {"this_property": ["r²SCAN single point with electric field gradients (12 atoms, 1,008 k-points): 2.3 min on 4 vCPUs (Intel Xeon).", "r²SCAN single point with electric field gradients on a coarser k-mesh as a check (12 atoms, 480 k-points): 65 s on 4 vCPUs (Intel Xeon).", "r²SCAN single point (12 atoms, 480 k-points): 45 s on 4 vCPUs (AMD EPYC).", "Together these used 16 vCPU-minutes."]}}